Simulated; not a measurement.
{"conductor": "Ta (bcc)", "boundary": "Σ33 (714)[11-2] symmetric tilt boundary", "disorientation_deg": 33.6, "series": ["The resistance of grain boundaries in Ta (bcc): symmetric tilt about [11-2]", "The resistance of the Σ33 (714)[11-2] symmetric tilt boundary in cubic conductors"], "method": "Landauer transmission at zero bias between two semi-infinite perfect crystals, from plane-wave PAW DFT in our DFT code, in r²SCAN, PBEsol, LAK (the meta-GGA of Lebeda, Aschebrock and Kümmel) and PBEsol+SOC (with spin–orbit coupling), all on one structure. The junction's potential comes from a slab of 120 atoms, with about 15 Å or more of each crystal, k-points that span 38 Å or more, a Gaussian smearing of 0.1 eV and no search for lower electronic states. Each crystal's potential comes from a bulk run of its own. The plane waves fade out smoothly around 330 eV in r²SCAN, 300 eV in PBEsol, 570 eV in LAK and 300 eV in PBEsol+SOC. The conductance per area, G, is averaged over the electrons' energies at 300 K, with the atoms at rest, and is summed over 360 inequivalent k-points in r²SCAN, which the program refined. With G₁ and G₂ the perfect crystals' ballistic conductances, the specific resistance is 1/G − (1/G₁ + 1/G₂)/2, a formula that takes the arriving electrons' directions to be randomised. 1 fΩ m² is 10⁻¹⁵ Ω m². In r²SCAN, PBEsol, LAK and PBEsol+SOC we left out the program's second self-consistent run, at 300 K and on refined k-points.", "structure_found_by": "The clean boundary is flat, ordered and at 0 K. 1,972 trials on interatomic potentials, ranked by the learned potential PET-MAD, proposed its forms. r²SCAN relaxed the best in a periodic bicrystal, whose boundaries are about 13 Å apart, and this is the lowest that ended soundly, or the simplest that ties with it. It was then set between two perfect crystals at r²SCAN's lattice, which were held at the offset of that bicrystal's grains, and r²SCAN relaxed the 19 Å between them again, in a slab with about 7 Å or more of each.", "tests": "On 15 ordered grain boundaries in 11 conductors, 25 Å of each crystal in the slab changed the resistance by at most 0.5%. Relaxing a region about 10 Å thicker around each of those boundaries changed its resistance by at most 2%. As a second code, SIESTA with TBtrans repeated 200 of our smaller ordered boundaries in PBEsol, on the same structures and by the same formula. Of those, 95 had a guest, and 183 were drawn at random. It gave no result on 2 more. Our DFT code's whole resistance differed from SIESTA's by a median 1.3%, and by at most 20%.", "lab_check": "This method missed its lab check. As a share of what measured polycrystals show for each boundary crossed, which is itself uncertain by up to twofold, the median resistance of clean coincidence boundaries was about 90% in Al, 20% in Cu and 20% in Ni. Against less certain measurements it was about 50% in Au and 80% in Mo. Aluminium's coherent twin resisted 9 times as much as in its one measurement, in each of two programs. Earlier studies by this method missed too, as real boundaries in bulk metals resisted more than the calculated ones.", "results": {"r²SCAN": {"specific_resistance_fOhm_m2": 1.07, "conductance_per_fOhm_m2": 0.6079, "perfect_crystal's_ballistic_conductance_per_fOhm_m2": 1.73, "percent_of_channels_reflected": 64.9, "program's_estimate_of_the_k_sum's_error_in_the_conductance_percent": 0.8}, "PBEsol": {"specific_resistance_fOhm_m2": 0.999, "conductance_per_fOhm_m2": 0.6406, "perfect_crystal's_ballistic_conductance_per_fOhm_m2": 1.78, "percent_of_channels_reflected": 64.0, "program's_estimate_of_the_k_sum's_error_in_the_conductance_percent": 0.7}, "LAK": {"specific_resistance_fOhm_m2": 1.16, "conductance_per_fOhm_m2": 0.5674, "perfect_crystal's_ballistic_conductance_per_fOhm_m2": 1.65, "percent_of_channels_reflected": 65.6, "program's_estimate_of_the_k_sum's_error_in_the_conductance_percent": 0.7}, "PBEsol+SOC": {"specific_resistance_fOhm_m2": 1.01, "conductance_per_fOhm_m2": 0.6353, "perfect_crystal's_ballistic_conductance_per_fOhm_m2": 1.77, "percent_of_channels_reflected": 64.1, "program's_estimate_of_the_k_sum's_error_in_the_conductance_percent": 0.8}}, "range_across_methods_as_percent_of_their_mean": 15.0, "resistivity_that_one_such_boundary_across_a_line_every_10_nm_would_add_uOhm_cm": {"r²SCAN": 10.7, "PBEsol": 9.99, "LAK": 11.6, "PBEsol+SOC": 10.1}, "copper_calculated_likewise": {"boundary": "Σ5 (210)[001] symmetric tilt boundary", "specific_resistance_fOhm_m2": {"r²SCAN": 0.142, "PBEsol": 0.14, "LAK": 0.146}, "this_boundary's_over_that": {"r²SCAN": 7.5, "PBEsol": 7.1, "LAK": 7.9}}, "the_boundary": {"about": "In r²SCAN, for the clean boundary in the periodic bicrystal. A bond joins atoms within 3.99 Å. An atom is disturbed if its neighbours lie, as a root mean square, over a tenth of the shortest bond from their places in either grain. The grains are distorted even in their middles, so the bicrystal's two boundaries interact. ", "lattice_constants_A": [3.305, 3.305, 3.305], "energy_J_m2": 1.408, "excess_volume_A3_per_A2": 0.26, "repeat's_area_A2": 44.4, "the_boundary's_plane_is": "a glide plane", "disturbed_atoms_per_nm2": 36.1, "net_bonds_missing_per_nm2": 4.5, "shortest_distances_A": {"bicrystal": {"Ta–Ta": 2.62}, "bulk": {"Ta–Ta": 2.86}}}, "its_electrons": {"method": "r²SCAN", "percent_reflected_at_0.15_eV_below_the_Fermi_level_at_it_and_0.15_eV_above": [66, 65, 64], "least_and_most_Bader_charge_e": {"between_the_crystals": {"Ta": [-0.29, 0.3]}, "in_the_lower_crystal": {"Ta": 0.0}}}, "structure": {"repeat_in_the_plane_A": [[8.0951, 0.0, 0.0], [0.0, 5.4804, 0.0]], "lower_crystal": {"fills_the_heights_below_A": 3.386, "vectors_A": [[0.0, 5.4804, 0.0], [-8.0951, 0.0, 0.0], [1.3492, -2.4911, 0.4068]], "atoms_A": [["Ta", 4.048, 4.11, 6.437]]}, "atoms_between_A": [["Ta", 2.699, 5.107, 3.58], ["Ta", 4.054, 2.608, 4.011], ["Ta", 5.398, 0.121, 4.393], ["Ta", 6.755, 3.113, 4.819], ["Ta", 0.009, 0.625, 5.233], ["Ta", 1.354, 3.611, 5.61], ["Ta", 2.702, 1.122, 6.029], ["Ta", 4.049, 4.107, 6.438], ["Ta", 5.422, 1.594, 6.846], ["Ta", 6.752, 4.593, 7.246], ["Ta", 0.049, 2.147, 7.682], ["Ta", 1.354, 5.079, 8.064], ["Ta", 2.73, 2.617, 8.446], ["Ta", 4.032, 0.111, 8.902], ["Ta", 5.388, 3.027, 9.281], ["Ta", 6.709, 0.577, 9.545], ["Ta", 1.349, 1.176, 10.371], ["Ta", 8.07, 3.8, 10.485], ["Ta", 2.782, 4.1, 10.85], ["Ta", 3.937, 1.476, 11.641], ["Ta", 5.39, 4.335, 11.66], ["Ta", 7.034, 1.363, 12.06], ["Ta", 1.414, 2.647, 12.843], ["Ta", 1.414, 5.387, 12.906], ["Ta", 7.034, 4.103, 13.689], ["Ta", 5.39, 1.595, 14.089], ["Ta", 3.937, 4.217, 14.109], ["Ta", 2.782, 1.36, 14.9], ["Ta", 8.07, 1.059, 15.265], ["Ta", 1.349, 3.917, 15.379], ["Ta", 6.709, 3.317, 16.205], ["Ta", 5.388, 0.287, 16.469], ["Ta", 4.032, 2.852, 16.847], ["Ta", 2.73, 5.357, 17.303], ["Ta", 1.354, 2.339, 17.686], ["Ta", 0.049, 4.887, 18.067], ["Ta", 6.752, 1.853, 18.503], ["Ta", 5.422, 4.335, 18.904], ["Ta", 4.049, 1.367, 19.311], ["Ta", 2.702, 3.862, 19.72], ["Ta", 1.354, 0.871, 20.14], ["Ta", 0.009, 3.365, 20.516], ["Ta", 6.755, 0.373, 20.931], ["Ta", 5.398, 2.861, 21.356], ["Ta", 4.054, 5.349, 21.738], ["Ta", 2.699, 2.367, 22.169]], "upper_crystal": {"fills_the_heights_above_A": 22.363, "vectors_A": [[0.0, -5.4804, 0.0], [8.0951, 0.0, 0.0], [-1.3492, 2.4911, 0.4068]], "atoms_A": [["Ta", 4.048, 1.37, 19.312]]}}, "run_times": ["r²SCAN relaxation between two leads, in our DFT code (80 atoms): 15 s on one H100.", "r²SCAN transmission in our DFT code (120 atoms): 126 s on one H100.", "PBEsol transmission in our DFT code (120 atoms): 80 s on one H100.", "LAK transmission in our DFT code (120 atoms): 117 s on one H100.", "PBEsol+SOC transmission in our DFT code (120 atoms): 469 s on one H100."]}